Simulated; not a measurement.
{"formula": "TiCoCuZn", "space_group": "F-43m", "property": "magnetocrystalline anisotropy and orbital moments", "method": {"name": "r²SCAN with spin–orbit coupling, in the projected form, by second variation, summed by tetrahedra", "program": "dft", "known_error": "On 20 ferromagnetic metals in our tests, given their measured structures and orders, it had the measured easy direction for 16 and the anisotropy constant within a factor of two for 10, but another order can reverse its sign. r²SCAN has no unique form for spins that can tilt. On 60 random magnets with small cells, in the DFT code but with smearing, older PAW data and coarser k-meshes, the spin–orbit part in its multicollinear form, which we trust less, differed from the projected form's by a median of 21%, and had the other sign for 6. In the projected form, second variation came within 10% of self-consistent runs for 56 of the 58 of those that had both."}, "notes": ["The anisotropy is for 0 K, and includes the dipolar energy. We haven't tested the orbital moments against measurements.", "The remaining notes are on the crystal's structure and ground state.", "r²SCAN puts the magnetic metals Cr, Fe and Co too low in energy beside many of their compounds, so one that has been made can seem unstable, most of all where that element is among its competing phases.", "r²SCAN can give a metal moments that are too large, or that the real one lacks, and can choose the wrong order."], "structure": {"cell": {"a": 5.904}, "sites": [["Ti", "4a", 0, 0, 0], ["Co", "4c", 0.25, 0.25, 0.25], ["Cu", "4d", 0.75, 0.75, 0.75], ["Zn", "4b", 0.5, 0.5, 0.5]], "relaxed_in": "r²SCAN", "starting_structure": "a calculated one from the Open Quantum Materials Database"}, "values": {"anisotropy_constant_MJ_per_m3": -0.22, "anisotropy_energy_meV_per_magnetic_atom": -0.069, "easy_plane_at_right_angles_to": "c", "direction_is_clear_of_the_k_point_error": true, "orbital_moments_μB": {"spins along c": {"Co": 0.055}, "spins along a": {"Co": 0.056}}}, "ground_state": {"method": "r²SCAN", "program": "dft", "energy_above_hull_meV_per_atom": 49, "magnetic_order": "antiferromagnetic"}, "notes_on_the_results": {"notes": ["In the calculated order, spins are opposed in 2/3 of the Co–Co pairs at 4.18 Å and in none at 5.90 Å. The real crystal's pattern can be another.", "Spin–orbit coupling is added to the collinear state by second variation. In r²SCAN the spin moments within atomic spheres are Co ±1.60 μB.", "The spins lie in the plane at right angles to c. Along c they cost 0.069 meV per magnetic atom more, so K = −0.215 MJ/m³, to within about 0.007 from the k-points and how they are summed. The order has less symmetry than the crystal, and this is for the domain whose spins are reversed by the shortest step along [011] and kept by that along [110].", "In meV per magnetic atom, the energy along a less that along c is made of −0.062 from spin–orbit coupling in second variation with smearing, +0.000 from removing the smearing and −0.006 from the dipolar fields between the atoms (without a sample's shape). Half the change in each element's spin–orbit energy is Ti +0.006, Co −0.051, Cu −0.020, Zn +0.004. That splits what two elements cause together equally between them, and would add up to the first part if second order were exact.", "Orbital moments are means over a site's atoms, projected on orthogonalised (Löwdin) atomic orbitals, in second variation, and positive where parallel to the atom's spin.", "The dipolar part is summed over the spin density of the run without spin–orbit coupling. It leaves out each atom's field on itself, taking an atom to be all the points that lie nearest to it.", "In its projected form, r²SCAN sees the spin density only along the direction that is being tested, so a tilt of the spins away from that direction has no exchange field.", "The finest k-mesh has 4,536 points. The directions' energies are summed on it by tetrahedra, which have no smearing but converge more slowly with the k-mesh. The density, the spin and orbital moments and the elements' shares have a Gaussian smearing of 0.1 eV. The PAW data and the cutoff, of 561 eV, are the defaults of the DFT code."]}, "run_times": {"this_property": ["r²SCAN single point (8 atoms, 567 k-points, spin-polarised): 25 s on 4 vCPUs (Intel Xeon).", "NumPy and SciPy, dipolar sum over the spin density: 3 s on 4 vCPUs (Intel Xeon).", "r²SCAN single point with force-theorem magnetic anisotropy, continued from the converged state (8 atoms, 567 k-points, 4,536-point k-mesh for the non-self-consistent bands, spin-polarised): 4.9 min on 4 vCPUs (Intel Xeon).", "Together these used 21 vCPU-minutes."]}}